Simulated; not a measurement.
{"formula": "Zr12Co5Bi", "space_group": "Immm", "property": "orbital make-up of the electronic states", "method": {"name": "r²SCAN, with Löwdin's projections of the states", "program": "our DFT code", "known_error": "In our tests on 61 crystals, our DFT code and VASP agreed within 0.05 eV on a centre and 1 point on a share nine times in ten, but another choice of orbitals often changes a share by 10 to 60% of itself, and typically moves a centre by 0.1 eV, or by 0.3 for an early metal's d and 0.7 for a metal's p."}, "notes": ["Our DFT code projects the states on free atoms' orbitals, made orthogonal by Löwdin's method, and our own script averages over energy, so counts and shares are approximate.", "A shell's centre is the mean energy of the middle 80% of its filled states, over all its element's atoms, and its marks are the means around their 10% and 90% points. Its count includes its share of the bonds, so a formally empty shell has one too.", "Energies are from the Fermi level, and states are counted down to −12 eV, or −17 for Zr 4d, Bi 6s and Bi 6p. A shell may have gaps between its marks, so its centre is a mean and needn't be a level. Weight in a distant band can pull a mark far out, and the centre too.", "Densities of states are of both spins, and are converged to about 5%, except beside narrow peaks and in dips. Those at the Fermi level are averaged over about 0.1 eV, so beside a steep edge they take in its tail.", "The rest of the states lies in shells that aren't named, such as most elements' outer s, or in no orbital, as between the atoms. Most metals' empty p shells aren't projected on, so their neighbours' counts and shares take in part of that weight.", "These states are calculated without spin–orbit coupling, which would split Bi 6p.", "The remaining notes are on the crystal's structure and ground state.", "r²SCAN puts the magnetic metals Cr, Fe and Co too low in energy beside many of their compounds, so one that has been made can seem unstable, most of all where that element is among its competing phases.", "r²SCAN can give a metal moments that are too large, or that the real one lacks, and can choose the wrong order."], "structure": {"cell": {"a": 8.346, "b": 8.684, "c": 9.897}, "sites": [["Zr", "8l", 0, 0.1906, 0.2194], ["Zr", "8m", 0.3146, 0, 0.3217], ["Zr", "8n", 0.2925, 0.181, 0], ["Co", "2a", 0, 0, 0], ["Co", "4g", 0, 0.3411, 0], ["Co", "4j", 0.5, 0, 0.1254], ["Bi", "2c", 0.5, 0.5, 0]], "relaxed_in": "r²SCAN", "starting_structure": "a calculated one from the Alexandria database"}, "values": {"filled_shells": {"Zr 4d": {"electrons_per_atom": 3.1, "centre_eV": -1.85, "lower_mark_eV": -3.7, "upper_mark_eV": -0.4}, "Co 3d": {"electrons_per_atom": 7.8, "centre_eV": -2.19, "lower_mark_eV": -3.2, "upper_mark_eV": -1.0}, "Bi 6s": {"electrons_per_atom": 1.6, "centre_eV": -11.95, "lower_mark_eV": -12.0, "upper_mark_eV": -9.3}, "Bi 6p": {"electrons_per_atom": 3.7, "centre_eV": -3.69, "lower_mark_eV": -5.0, "upper_mark_eV": -1.4}}, "states_at_the_fermi_level_per_eV_per_atom": 0.73, "mean_states_per_eV_per_atom_in_ranges_from_the_fermi_level": {"−1.5 to 0 eV": 1.03, "−0.3 to 0 eV": 0.82, "0 to 0.3 eV": 0.92, "0 to 1.5 eV": 1.1}, "shares_at_the_fermi_level_percent": {"Zr 4d": 71, "Co 3d": 15, "Bi 6p": 1, "the rest": 13}, "states_at_the_fermi_level_per_eV_per_atom_of_its_element": {"Zr 4d": 0.78, "Co 3d": 0.39, "Bi 6s": 0.022, "Bi 6p": 0.16}}, "ground_state": {"method": "r²SCAN", "program": "our DFT code", "energy_above_hull_meV_per_atom": 74, "magnetic_order": "ferrimagnetic"}, "notes_on_the_results": {"notes": ["Within 1.5 eV of the Fermi level the density of states, per eV and atom and averaged over about 0.1 eV, is highest (1.45) at +0.50 eV. Within 1.5 eV of the Fermi level it is lowest (0.73) at the Fermi level."]}, "run_times": {"this_property": ["Our DFT code, r²SCAN single point with density of states (18 atoms, 6×6×6 k-mesh, 11×11×11 k-mesh for the density of states, spin-polarised): 7.6 min on 16 vCPUs (Intel Xeon)."]}}